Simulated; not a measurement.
{"formula": "PbNb2O6", "space_group": "R3m", "property": "band gap", "method": {"name": "HSE06, without phonons or spin–orbit coupling, but for the values that name the coupling", "program": "dft"}, "notes": ["HSE06's band edges were sought on its k-mesh, at points where the ground state's bands lie at or near their edges, and where its own levels pointed to a narrower gap. So a place that symmetry doesn't fix is usually taken from those bands, and is only rough.", "The change that spin–orbit coupling makes to the gap is from HSE06 made self-consistent with it.", "Coordinates of k are in the reciprocal axes of the conventional cell.", "The remaining notes are on the crystal's structure and ground state.", "A real form can lie above another if it is made at high pressure or temperature. DFT can also misrank two forms, as r²SCAN puts rutile above anatase, and hcp Co above bcc."], "caution": "The crystal's structure or ground state is in some doubt; see the notes after the results.", "structure": {"cell": {"a": 10.557, "c": 11.554}, "sites": [["Pb", "3a", 0, 0, 0], ["Pb", "3a", 0, 0, 0.3016], ["Pb", "3a", 0, 0, 0.6436], ["Nb", "18c", 0.0184, 0.3382, 0.1486], ["O", "9b", 0.0938, 0.9062, 0.1373], ["O", "9b", 0.1528, 0.8472, 0.8], ["O", "9b", 0.1814, 0.8186, 0.528], ["O", "9b", 0.2354, 0.7646, 0.187], ["O", "18c", 0.001, 0.2816, 0.3286]], "relaxed_in": "r²SCAN", "starting_structure": "a calculated one from the Materials Project"}, "values": {"band_gap_eV": 4.02, "gap_type": "indirect, but nearly direct", "valence_top_at": "near k = (0.22, 0.19, 0.47)", "conduction_bottom_at": "near k = (0.33, 0.33, 0)", "least_direct_gap_eV": 4.04, "least_direct_gap_at": "zone-boundary point k = (0.5, 0, 0.5)", "band_gap_with_spin_orbit_eV": 3.97, "gap_type_with_spin_orbit": "indirect", "least_direct_gap_with_spin_orbit_eV": 4.01}, "ground_state": {"method": "r²SCAN", "program": "dft", "energy_above_hull_meV_per_atom": 7, "band_gap_eV": 3.12, "band_gap_with_spin_orbit_eV": 3.08, "magnetic_order": "none"}, "notes_on_the_results": {"notes": ["At their nearest, the two edges' k-points lie 0.30 Å⁻¹ apart.", "The remaining notes are on the crystal's structure and ground state.", "The crystal lies 7 meV per atom above another structure of this formula, one built by analogy with a form of SnNb₂O₆, in space group C2/c."], "on_the_method": {"known_error": "In our tests on 35 oxides of early transition metals to which it gave over 4 eV, HSE06's gap was always wider than the measured one, mostly an edge of absorption, by 1.0 eV on average."}}, "run_times": {"this_property": ["HSE06 single point with band energies, 2 runs (27 atoms, 3×3×3 k-mesh): 43 s (bands at 3 k-points) and 47 s (bands at 5 k-points) on 16 vCPUs (AMD EPYC).", "HSE06+SOC single point with band energies (27 atoms, 3×3×3 k-mesh, bands at 3 k-points): 6.6 min on 32 vCPUs (Intel Xeon).", "Together these used 3.9 vCPU-hours."]}}